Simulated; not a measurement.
{"material": "CaTi₀.₇₅Ge₀.₂₅O₃/SrSn₀.₅Ti₀.₅O₃ on SrTiO₃(001)", "family": "junctions of perovskite oxides", "design": {"substrate": "SrTiO3", "face": "001", "first": "CaTi0.75Ge0.25O3", "second": "SrSn0.5Ti0.5O3"}, "junction": "CaTi₀.₇₅Ge₀.₂₅O₃/SrSn₀.₅Ti₀.₅O₃ on SrTiO₃(001)", "structure": "perovskite", "substrate": "SrTiO₃", "face": "(001)", "method": {"program": "dft", "version": "0.2.0 for most permittivities and relaxations of superlattices", "settings": "PAW at 520 eV. Each layer is relaxed in r²SCAN as a strained bulk crystal. Its band edges are those of a dielectric-dependent hybrid, which is PBE0 with its share of exact exchange set once to the inverse of the layer's electronic permittivity in r²SCAN. r²SCAN adds the shifts from a finer k-mesh and from spin–orbit coupling. The potentials at the atoms of an r²SCAN superlattice line up the two layers, whose middles are held while the interfaces relax, and the barriers are the mean of its two interfaces'."}, "check_against_measurements": {"summary": "The barrier for holes was compared with five measured junctions (Schafranek et al., 2011; Treske et al., 2015; Baniecki et al., 2017; Kim et al., 2019; Hoffmann et al., 2026), which are too few for a verdict. Two of the five are photoemission values that their authors think 0.3 and 0.4 eV too small, and two more junctions were left out since laboratories disagree. Its mean error was 0.58 eV in a value, more than the measured values' mean size of 0.34 eV, and 0.43 eV in a change between two junctions, which beats predicting no change (0.73 eV) only through one of the five. Two barriers calculated as 1.1 eV were measured as 0.16 and 0.30 eV, and one calculated as −0.54 eV as 0.15 eV. HSE06, which hadn't been chosen beforehand, did better on the same five, with 0.37 eV in a value and 0.16 eV in a change. The barrier for electrons did worse than predicting no change, with a mean error of 1.2 eV on six junctions, whose values were derived from valence offsets and gaps, or from tunnelling fits that their authors call underestimates (Kim et al., 2017 and 2019; Cho et al., 2021). Alloys and the gaps are unchecked.", "properties": {"barrier for holes": {"bar": "missed, with too few cases, an error in a change of 0.43 eV, against a bar of 0.35 and 0.73 for predicting no change, and an error in a value of 0.58 eV, against a bar of 0.17", "least_change_taken_as_resolved": "0.75 eV"}}, "failed": {"barrier for electrons": "an error in a change of 0.83 eV, against a bar of 0.13 and 0.27 for predicting no change"}}, "warnings": "An alloy is one small ordered cell, the interfaces are undoped, and the atoms don't vibrate. Whether a layer could be grown, or would relax its strain, separate or take another structure, is untested. Each bulk layer keeps a centre of inversion, so a ferroelectric is calculated unpolarised. The superlattice's free planes can polarise. In five junctions with a titanate, barring their moves in the plane changed the r²SCAN line-up by up to 0.05 eV. Relaxed in the DFT code's r²SCAN, eleven alloys' lattice constants lay from 0.1% below to 0.8% above the interpolated ones, so an alloy's strains can be out by that much. Two B cations in equal amounts are in rock-salt order, whose gap may be far from a random alloy's. The layers share an AO plane at one interface and a BO₂ plane at the other, and the barriers are the mean of the two. Those planes leave no charge even where the cations' valences differ, so any electron gas is left out.", "definitions": "The barrier for electrons is the second layer's conduction edge less the first's, and that for holes is the first's valence edge less the second's. Of the four methods, the last is the result, and the only one that the check against measurements speaks of. The substrate only sets the lattice in the plane. Strain is positive under tension, against a lattice that in an alloy is interpolated linearly between calculated ones.", "barriers_from_the_first_layer_into_the_second_eV": {"r²SCAN": {"electrons": 0.872, "holes": 0.121}, "HSE06": {"electrons": 0.814, "holes": 0.168}, "dielectric-dependent hybrid": {"electrons": 0.921, "holes": 0.34}, "that hybrid with spin–orbit coupling": {"electrons": 0.922, "holes": 0.338}}, "calculated_alignment": "straddling (type I)", "layers": [{"material": "CaTi₀.₇₅Ge₀.₂₅O₃", "is_an_ordered_model_of_an_alloy": true, "strains_along_the_cell_vectors_in_the_plane_percent": [2.89, 2.89], "principal_strains_in_the_plane_percent": [2.89, 2.89], "strain_along_the_growth_percent": -1.79, "mean_bonds_A": {"Ti–O": 1.976, "Ge–O": 1.93}, "mean_B_O_B_angles_degrees": {"in the plane": 157.7, "across the plane": 154.1}, "electronic_permittivity_r2scan": 5.24, "share_of_exact_exchange": 0.191, "orbitals_of_the_edges_r2scan": {"valence": {"O 2p": 0.99}, "conduction": {"O 2p": 0.015, "Ti 3d": 0.983}}, "gap_eV": {"r²SCAN": 2.71, "HSE06": 3.854, "dielectric-dependent hybrid": 4.047, "that hybrid with spin–orbit coupling": 4.046}, "structure_before_relaxing_A": {"symbols": ["O", "O", "O", "O", "O", "O", "O", "O", "O", "O", "O", "O", "Ti", "Ti", "Ti", "Ge", "Ca", "Ca", "Ca", "Ca"], "cell": [[5.524, 0.0, 0.0], [0.0, 5.524, 0.0], [0.0, 0.0, 7.463457]], "positions": [[1.2429, 1.5191, -0.186609], [4.0049, 1.2429, 0.186609], [1.5191, 4.2811, -0.186609], [4.2811, 4.0049, 0.186609], [0.276167, 0.0, 1.865864], [2.485833, 2.762, 1.865864], [1.2429, 1.5191, 3.918337], [4.0049, 1.2429, 3.54512], [1.5191, 4.2811, 3.918337], [4.2811, 4.0049, 3.54512], [-0.276167, 0.0, 5.597593], [3.038167, 2.762, 5.597593], [0.0, 0.0, 0.0], [2.762, 2.762, 0.0], [0.0, 0.0, 3.731729], [2.762, 2.762, 3.731729], [2.762, 0.0, 1.865864], [0.0, 2.762, 1.865864], [2.762, 0.0, 5.597593], [0.0, 2.762, 5.597593]]}, "structure_after_relaxing_A": {"symbols": ["O", "O", "O", "O", "O", "O", "O", "O", "O", "O", "O", "O", "Ti", "Ti", "Ti", "Ge", "Ca", "Ca", "Ca", "Ca"], "cell": [[5.524, 0.0, 0.0], [0.0, 5.524, 0.0], [0.000243, 0.016437, 7.456284]], "positions": [[1.1944, 1.590457, 7.167866], [3.95275, 1.193929, 0.283713], [1.571493, 4.346509, 7.172572], [4.329843, 3.949981, 0.288419], [0.417325, 0.101087, 1.869063], [2.342893, 2.85756, 1.907543], [1.242788, 1.570301, 4.029794], [3.960509, 1.247027, 3.429957], [1.563733, 4.29341, 4.026327], [4.281455, 3.970137, 3.426491], [5.106917, -0.084649, 5.587221], [3.18135, 2.682878, 5.548742], [-0.0, 0.0, 0.0], [2.762, 2.762, -0.0], [0.000121, 0.008219, 3.728142], [2.762121, 2.770219, 3.728142], [2.795061, -0.201206, 1.882944], [-0.041249, 2.571178, 1.87777], [2.729182, 0.217643, 5.57334], [0.041492, 2.969259, 5.578514]]}}, {"material": "SrSn₀.₅Ti₀.₅O₃", "is_an_ordered_model_of_an_alloy": true, "strains_along_the_cell_vectors_in_the_plane_percent": [-1.76, -1.76], "principal_strains_in_the_plane_percent": [-1.76, -1.76], "strain_along_the_growth_percent": 1.92, "mean_bonds_A": {"Sn–O": 2.041, "Ti–O": 1.953}, "mean_B_O_B_angles_degrees": {"in the plane": 160.3, "across the plane": 180.0}, "electronic_permittivity_r2scan": 4.53, "share_of_exact_exchange": 0.221, "orbitals_of_the_edges_r2scan": {"valence": {"O 2p": 0.997}, "conduction": {"O 2s": 0.096, "O 2p": 0.072, "Sn 5s": 0.183, "Ti 3d": 0.643}}, "gap_eV": {"r²SCAN": 3.704, "HSE06": 4.837, "dielectric-dependent hybrid": 5.309, "that hybrid with spin–orbit coupling": 5.305}, "structure_before_relaxing_A": {"symbols": ["O", "O", "O", "O", "O", "O", "O", "O", "O", "O", "O", "O", "Sn", "Ti", "Ti", "Sn", "Sr", "Sr", "Sr", "Sr"], "cell": [[5.524, 0.0, 0.0], [0.0, 5.524, 0.0], [0.0, 0.0, 8.038215]], "positions": [[1.2429, 1.5191, -0.200933], [4.0049, 1.2429, 0.200933], [1.5191, 4.2811, -0.200933], [4.2811, 4.0049, 0.200933], [0.27623, 0.0, 2.009554], [2.48577, 2.762, 2.009554], [1.5191, 1.2429, 4.220041], [4.2811, 1.5191, 3.818174], [1.2429, 4.0049, 4.220041], [4.0049, 4.2811, 3.818174], [-0.27623, 0.0, 6.028661], [3.03823, 2.762, 6.028661], [0.0, 0.0, 0.0], [2.762, 2.762, 0.0], [0.0, 0.0, 4.019108], [2.762, 2.762, 4.019108], [2.762, 0.0, 2.009554], [0.0, 2.762, 2.009554], [2.762, 0.0, 6.028661], [0.0, 2.762, 6.028661]]}, "structure_after_relaxing_A": {"symbols": ["O", "O", "O", "O", "O", "O", "O", "O", "O", "O", "O", "O", "Sn", "Ti", "Ti", "Sn", "Sr", "Sr", "Sr", "Sr"], "cell": [[5.524, 0.0, 0.0], [0.0, 5.524, 0.0], [-0.000105, 3.9e-05, 8.105382]], "positions": [[1.173847, 1.653649, 8.105172], [3.870266, 1.173962, 1.5e-05], [1.653629, 4.350077, 8.105368], [4.350047, 3.87039, 0.00021], [0.000401, 0.000408, 2.068206], [2.761546, 2.761611, 1.984485], [1.587995, 1.10841, 4.052901], [4.415682, 1.588057, 4.052676], [1.108213, 3.935982, 4.052706], [3.9359, 4.415629, 4.052481], [5.523494, -0.000369, 6.037176], [2.762349, 2.762428, 6.120897], [-0.0, -0.0, -0.0], [2.762, 2.762, 0.0], [-5.3e-05, 2e-05, 4.052691], [2.761947, 2.76202, 4.052691], [2.761871, 6.5e-05, 2.026402], [7.7e-05, 2.761955, 2.026289], [2.762024, -2.6e-05, 6.07898], [-0.000182, 2.762084, 6.079093]]}}], "superlattice": {"thicknesses_A": {"CaTi₀.₇₅Ge₀.₂₅O₃": 20.5, "SrSn₀.₅Ti₀.₅O₃": 26.3}, "atoms_held": [1, 3, 6, 8, 11, 14, 17, 20, 23, 26, 29, 31, 34, 36, 39, 42, 45, 48, 51, 53, 56, 59, 63, 66, 70, 73, 76, 79, 82, 85, 89, 92, 95, 98, 102, 105, 108, 111, 115, 118], "structure_before_relaxing_A": {"symbols": ["O", "O", "O", "O", "O", "O", "O", "O", "O", "O", "O", "O", "O", "O", "O", "O", "O", "O", "O", "O", "O", "O", "O", "O", "O", "O", "O", "O", "O", "O", "O", "O", "O", "Ti", "Ti", "Ti", "Ti", "Ti", "Ti", "Ti", "Ti", "Ge", "Ge", "Ge", "Ca", "Ca", "Ca", "Ca", "Ca", "Ca", "Ca", "Ca", "Ca", "Ca", "Ca", "O", "O", "O", "O", "O", "O", "O", "O", "O", "O", "O", "O", "O", "O", "O", "O", "O", "O", "O", "O", "O", "O", "O", "O", "O", "O", "O", "O", "O", "O", "O", "O", "O", "O", "O", "O", "O", "O", "O", "Sn", "Sn", "Sn", "Ti", "Ti", "Ti", "Ti", "Ti", "Ti", "Ti", "Sn", "Sn", "Sn", "Sr", "Sr", "Sr", "Sr", "Sr", "Sr", "Sr", "Sr", "Sr", "Sr", "Sr", "Sr", "Sr"], "cell": [[5.524, 0.0, 0.0], [0.0, 5.524, 0.0], [0.000327, 0.045328, 46.847272]], "positions": [[1.194484, 1.619348, 46.558854], [1.1944, 1.590457, 7.167866], [1.194643, 1.606894, 14.62415], [3.952993, 1.210366, 7.739997], [3.953236, 1.226803, 15.196281], [1.571577, 4.3754, 46.56356], [1.571493, 4.346509, 7.172572], [1.571736, 4.362946, 14.628856], [4.330086, 3.966418, 7.744703], [4.330329, 3.982855, 15.200987], [0.417325, 0.101087, 1.869063], [0.417568, 0.117524, 9.325347], [0.417811, 0.133961, 16.781631], [2.342893, 2.85756, 1.907543], [2.343136, 2.873997, 9.363827], [2.343379, 2.890434, 16.820111], [1.242788, 1.570301, 4.029794], [1.243031, 1.586738, 11.486078], [1.243274, 1.603175, 18.942362], [3.960509, 1.247027, 3.429957], [3.960752, 1.263464, 10.886241], [3.960995, 1.279901, 18.342525], [1.563733, 4.29341, 4.026327], [1.563976, 4.309847, 11.482611], [1.564219, 4.326284, 18.938895], [4.281455, 3.970137, 3.426491], [4.281698, 3.986574, 10.882775], [4.281941, 4.003011, 18.339059], [5.106917, 5.439351, 5.587221], [5.10716, 5.455788, 13.043505], [3.18135, 2.682878, 5.548742], [3.181593, 2.699315, 13.005026], [3.181836, 2.715752, 20.46131], [0.0, -0.0, -0.0], [0.000243, 0.016437, 7.456284], [0.000486, 0.032874, 14.912568], [2.762243, 2.778437, 7.456284], [2.762486, 2.794874, 14.912568], [0.000121, 0.008219, 3.728142], [0.000364, 0.024656, 11.184426], [0.000607, 0.041093, 18.64071], [2.762121, 2.770219, 3.728142], [2.762364, 2.786656, 11.184426], [2.762607, 2.803093, 18.64071], [2.795061, 5.322794, 1.882944], [2.795304, 5.339231, 9.339228], [2.795547, 5.355668, 16.795512], [5.482751, 2.571178, 1.87777], [5.482994, 2.587615, 9.334054], [5.483237, 2.604052, 16.790338], [2.729182, 0.217643, 5.57334], [2.729425, 0.23408, 13.029624], [0.041492, 2.969259, 5.578514], [0.041735, 2.985696, 13.034798], [0.041978, 3.002133, 20.491082], [1.174594, 1.698821, 22.530916], [1.174489, 1.69886, 30.636298], [1.174384, 1.698899, 38.74168], [3.870908, 1.219173, 22.531141], [3.870803, 1.219212, 30.636523], [3.870698, 1.219251, 38.741905], [3.870266, 1.173962, 1.5e-05], [1.654376, 4.395249, 22.531112], [1.654271, 4.395288, 30.636494], [1.654166, 4.395327, 38.741876], [4.350689, 3.915601, 22.531336], [4.350584, 3.91564, 30.636718], [4.350479, 3.915679, 38.7421], [4.350047, 3.87039, 0.00021], [0.001043, 0.045619, 24.599332], [0.000938, 0.045658, 32.704714], [0.000833, 0.045697, 40.810096], [2.762188, 2.806822, 24.515611], [2.762083, 2.806861, 32.620993], [2.761978, 2.8069, 40.726375], [1.588637, 1.153621, 26.584027], [1.588532, 1.15366, 34.689409], [1.588427, 1.153699, 42.794791], [4.416324, 1.633268, 26.583802], [4.416219, 1.633307, 34.689184], [4.416114, 1.633346, 42.794566], [1.108855, 3.981193, 26.583832], [1.10875, 3.981232, 34.689214], [1.108645, 3.981271, 42.794596], [3.936542, 4.46084, 26.583607], [3.936437, 4.460879, 34.688989], [3.936332, 4.460918, 42.794371], [0.000241, 0.044803, 20.46292], [5.524136, 0.044842, 28.568302], [5.524031, 0.044881, 36.673684], [5.523926, 0.04492, 44.779066], [2.762991, 2.807639, 28.652023], [2.762886, 2.807678, 36.757405], [2.762781, 2.807717, 44.862787], [0.000642, 0.045211, 22.531126], [0.000537, 0.04525, 30.636508], [0.000432, 0.045289, 38.74189], [2.762642, 2.807211, 22.531126], [2.762537, 2.80725, 30.636508], [2.762432, 2.807289, 38.74189], [2.762, 2.762, -0.0], [0.000589, 0.045231, 26.583817], [0.000484, 0.04527, 34.689199], [0.000379, 0.045309, 42.794581], [2.762589, 2.807231, 26.583817], [2.762484, 2.80727, 34.689199], [2.762379, 2.807309, 42.794581], [2.762513, 0.045276, 24.557528], [2.762408, 0.045315, 32.66291], [2.762303, 0.045354, 40.768292], [0.000719, 2.807166, 24.557415], [0.000614, 2.807205, 32.662797], [0.000509, 2.807244, 40.768179], [2.762771, 0.045146, 20.504724], [2.762666, 0.045185, 28.610106], [2.762561, 0.045224, 36.715488], [2.762456, 0.045263, 44.82087], [0.00046, 2.807295, 28.610219], [0.000355, 2.807334, 36.715601], [5.52425, 2.807373, 44.820983]]}, "structure_after_relaxing_A": {"symbols": ["O", "O", "O", "O", "O", "O", "O", "O", "O", "O", "O", "O", "O", "O", "O", "O", "O", "O", "O", "O", "O", "O", "O", "O", "O", "O", "O", "O", "O", "O", "O", "O", "O", "Ti", "Ti", "Ti", "Ti", "Ti", "Ti", "Ti", "Ti", "Ge", "Ge", "Ge", "Ca", "Ca", "Ca", "Ca", "Ca", "Ca", "Ca", "Ca", "Ca", "Ca", "Ca", "O", "O", "O", "O", "O", "O", "O", "O", "O", "O", "O", "O", "O", "O", "O", "O", "O", "O", "O", "O", "O", "O", "O", "O", "O", "O", "O", "O", "O", "O", "O", "O", "O", "O", "O", "O", "O", "O", "O", "Sn", "Sn", "Sn", "Ti", "Ti", "Ti", "Ti", "Ti", "Ti", "Ti", "Sn", "Sn", "Sn", "Sr", "Sr", "Sr", "Sr", "Sr", "Sr", "Sr", "Sr", "Sr", "Sr", "Sr", "Sr", "Sr"], "cell": [[5.524, 0.0, 0.0], [0.0, 5.524, 0.0], [0.000327, 0.045328, 46.847272]], "positions": [[1.214284, 1.607332, 46.6479], [1.1944, 1.590457, 7.167866], [1.158016, 1.586321, 14.620358], [3.952993, 1.210366, 7.739997], [3.941168, 1.174124, 15.184094], [1.541318, 4.361846, 46.649814], [1.571493, 4.346509, 7.172572], [1.603401, 4.347526, 14.641557], [4.330086, 3.966418, 7.744703], [4.331999, 3.933969, 15.207384], [0.365277, 0.098376, 1.844337], [0.417568, 0.117524, 9.325347], [0.388099, 0.127317, 16.79182], [2.382687, 2.857141, 1.898438], [2.343136, 2.873997, 9.363827], [2.360887, 2.835059, 16.81779], [1.237346, 1.576332, 4.003926], [1.243031, 1.586738, 11.486078], [1.235541, 1.592097, 18.933019], [3.944607, 1.22866, 3.418536], [3.960752, 1.263464, 10.886241], [3.975957, 1.331166, 18.413448], [1.57715, 4.299989, 3.998938], [1.563976, 4.309847, 11.482611], [1.462069, 4.253977, 18.851799], [4.301212, 3.948913, 3.415207], [4.281698, 3.986574, 10.882775], [4.19304, 4.064, 18.385031], [5.112531, 5.436525, 5.577728], [5.10716, 5.455788, 13.043505], [3.179338, 2.681123, 5.542991], [3.181593, 2.699315, 13.005026], [3.074669, 2.824244, 20.518162], [0.036789, -0.121535, -0.051577], [0.000243, 0.016437, 7.456284], [-0.022524, 0.148653, 14.904555], [2.762243, 2.778437, 7.456284], [2.786583, 2.896571, 14.914935], [-0.001307, -0.014699, 3.708477], [0.000364, 0.024656, 11.184426], [0.00014, 0.03581, 18.645129], [2.769123, 2.751578, 3.720407], [2.762364, 2.786656, 11.184426], [2.73202, 2.79868, 18.657013], [2.786537, 5.292924, 1.856279], [2.795304, 5.339231, 9.339228], [2.772002, 5.414995, 16.808355], [5.488352, 2.533966, 1.84491], [5.482994, 2.587615, 9.334054], [5.501243, 2.677648, 16.855302], [2.729093, 0.214128, 5.563121], [2.729425, 0.23408, 13.029624], [0.044009, 2.961314, 5.567834], [0.041735, 2.985696, 13.034798], [-0.014477, 2.952809, 20.523834], [1.148715, 1.731143, 22.29655], [1.174489, 1.69886, 30.636298], [1.170134, 1.705715, 38.729689], [3.848699, 1.232265, 22.66311], [3.870803, 1.219212, 30.636523], [3.872398, 1.223741, 38.769693], [3.960753, 1.234014, 0.174831], [1.62972, 4.390438, 22.442144], [1.654271, 4.395288, 30.636494], [1.660004, 4.401816, 38.729569], [4.335416, 3.930319, 22.673867], [4.350584, 3.91564, 30.636718], [4.348517, 3.918368, 38.769084], [4.317055, 4.000116, 0.168583], [0.124419, 0.091465, 24.599414], [0.000938, 0.045658, 32.704714], [0.071878, 0.037212, 40.8253], [2.613551, 2.787376, 24.505016], [2.762083, 2.806861, 32.620993], [2.699668, 2.803375, 40.743407], [1.587769, 1.147053, 26.652586], [1.588532, 1.15366, 34.689409], [1.572993, 1.167208, 42.897348], [4.402136, 1.616449, 26.544142], [4.416219, 1.633307, 34.689184], [4.413148, 1.624777, 42.742008], [1.107067, 3.979297, 26.618803], [1.10875, 3.981232, 34.689214], [1.125311, 3.997481, 42.895788], [3.950941, 4.439827, 26.518625], [3.936437, 4.460879, 34.688989], [3.944848, 4.454261, 42.742983], [-0.262051, -0.074718, 20.536583], [5.482961, 0.039383, 28.567331], [5.524031, 0.044881, 36.673684], [5.368959, 0.045181, 44.828168], [2.79004, 2.818992, 28.648676], [2.762886, 2.807678, 36.757405], [2.938095, 2.804815, 44.88018], [-0.011721, 0.073954, 22.548979], [0.000537, 0.04525, 30.636508], [0.002249, 0.047789, 38.752356], [2.782203, 2.828553, 22.50841], [2.762537, 2.80725, 30.636508], [2.753235, 2.811387, 38.749195], [2.719206, 2.639285, -0.006048], [0.014903, 0.042857, 26.589122], [0.000484, 0.04527, 34.689199], [-0.013589, 0.044972, 42.824873], [2.755758, 2.799361, 26.574302], [2.762484, 2.80727, 34.689199], [2.766561, 2.805508, 42.815913], [2.75362, 0.024815, 24.569473], [2.762408, 0.045315, 32.66291], [2.752549, 0.059347, 40.784741], [0.009955, 2.796558, 24.549605], [0.000614, 2.807205, 32.662797], [0.006039, 2.821566, 40.783748], [2.737728, 0.14142, 20.534764], [2.776589, 0.027438, 28.611305], [2.762561, 0.045224, 36.715488], [2.778405, 0.02445, 44.848602], [-0.006265, 2.79501, 28.607088], [0.000355, 2.807334, 36.715601], [5.511022, 2.784277, 44.843581]]}}, "run_times": ["r²SCAN relaxation of a strained layer in the DFT code, 4 runs (20 atoms): 28 to 77 s each on 16 vCPUs (AMD EPYC, Intel Xeon).", "r²SCAN bands and permittivity of a strained layer in the DFT code, 2 runs (20 atoms): 90 to 120 s each on 16 vCPUs (AMD EPYC).", "r²SCAN, HSE06, dielectric-dependent hybrid and spin–orbit levels of a strained layer in the DFT code, 2 runs (20 atoms): 115 to 252 s each on 16 vCPUs (AMD EPYC).", "r²SCAN relaxation of the superlattice (120 atoms): 222 s on 16 vCPUs (AMD EPYC)."]}